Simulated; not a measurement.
{"formula": "Cu2MnGeSe4", "space_group": "Pmn2_1", "property": "effective masses", "method": {"name": "r²SCAN without spin–orbit coupling or phonons, as the bare bands' conductivity masses, averaged over each edge's carriers at 300 K", "program": "The DFT code and BoltzTraP2 26.3.1", "known_error": "We have no test on magnets, whose masses depend strongly on the functional."}, "notes": ["A carrier's mass is the harmonic mean over directions.", "The distance to the next band is the least at one k-point, among the states within 0.1 eV of the edge.", "The moments are held in their order, which a real crystal may have lost at 300 K. Another order, even of nearly the same energy, can halve or double a heavy mass.", "The remaining notes are on the crystal's structure and ground state.", "r²SCAN can choose the wrong magnetic order, or give one to a crystal that really has none."], "caution": "Some of these results are doubtful; see the notes after them.", "values": {"electron_mass_mₑ": 0.21, "electron_masses_by_direction_mₑ": {"along c": 0.18, "along a": 0.21, "along b": 0.25}, "electron_density_of_states_mass_mₑ": 0.18, "effective_density_of_conduction_states_at_300_K_per_cm3": 2e+18, "distance_to_the_next_conduction_band_of_its_spin_eV": 0.39, "hole_mass_mₑ": 1.2, "hole_masses_by_direction_mₑ": {"along a": 0.6, "along b": 2.2, "along c": 2.3}, "hole_density_of_states_mass_mₑ": 1.5, "effective_density_of_valence_states_at_300_K_per_cm3": 4.4e+19, "distance_to_the_next_valence_band_of_its_spin_eV": 0.0}, "structure": {"cell": {"a": 7.981, "b": 6.835, "c": 6.551}, "sites": [["Cu", "4b", 0.2489, 0.173, 0], ["Mn", "2a", 0, 0.3419, 0.4932], ["Ge", "2a", 0, 0.671, 0.9933], ["Se", "2a", 0, 0.3377, 0.881], ["Se", "2a", 0, 0.6884, 0.3602], ["Se", "4b", 0.241, 0.8423, 0.8661]], "relaxed_in": "r²SCAN", "starting_structure": "a calculated one from the Open Quantum Materials Database"}, "ground_state": {"method": "r²SCAN", "program": "dft", "energy_above_hull_meV_per_atom": 12, "magnetic_order": "antiferromagnetic"}, "notes_on_the_results": {"notes": ["The gap of these bands, 0.58 eV, is well under HSE06's, 1.32, but HSE06 can overstate the gaps of such compounds, so either may be the nearer.", "The real crystal may be a metal, without these band edges.", "The magnetic cell is twice as large as the crystal's primitive cell. That folds the bands, so the next band can be the same one, brought from another wavevector.", "The remaining notes are on the crystal's structure and ground state.", "Without a U, the gap in r²SCAN of a compound with moments on an open d shell can be several times too narrow."]}, "run_times": {"this_property": ["r²SCAN single point with band energies, 9 runs (32 atoms, 54 k-points, spin-polarised): from 89 s (bands at 30 k-points) to 7.6 min (bands at 160 k-points) on 16 vCPUs (AMD EPYC), summing to 43 min.", "BoltzTraP2, band interpolation and Boltzmann transport (32 atoms, 16 bands, 584 irreducible k-points): 17 s on 4 vCPUs (AMD EPYC).", "Together these used 11 vCPU-hours."]}}